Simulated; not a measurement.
{"material": "amorphous Al₁O₁.₀₉N₀.₂₇ on SiGe", "family": "amorphous insulators on silicon, germanium and other cubic channels", "design": {"channel": "SiGe", "host": "Al", "guest": null, "share": 0.2, "nitrogen": 0.2}, "what": "one periodic stack of amorphous Al₁O₁.₀₉N₀.₂₇ and SiGe(001), with two interfaces", "formula": "Al64Ge44N20O82Si44", "method": "A stack is periodic, with two abrupt interfaces on SiGe(001), and has no native oxide, interlayer, hydrogen or fixed charge. The insulator has just enough extra anions to take the electrons of the faces' cut bonds. The channel is an unstrained, ordered cell of eight atoms, and not a random alloy. The insulator was melted and quenched between the faces by the learned potential PET-MAD, with every mass set to 25 u, under restraints that keep the channel whole, its back bonds free of anions, the anions apart and the film unpolarised. Then r²SCAN relaxed it for up to about eight steps at one k-point, with the channel's inner planes held, and lined up the two sides by the potentials at their atoms. The insulator's edges are medians over 6 cells of the glass alone, which PET-MAD quenched and r²SCAN relaxed. They are from PBE0 with 1/ε∞ of exact exchange, in one snapshot of PET-MAD's zero-point and 300 K vibrations. The channel's edges are HSE06's at r²SCAN's lattice, with the valence edge raised as spin–orbit coupling raises r²SCAN's. The code is our DFT code, but for the channel's lattice and spin–orbit shift and the glass's ε∞, which are VASP's.", "check_against_measurements": {"summary": "This method failed its check, against internal photoemission from one group on 12 channels and photoemission from seven groups on silicon. Between channels, a change in the insulator's conduction edge over the channel's valence edge was 0.68 eV off (root mean square), where 0.5 was allowed and predicting no change gives 0.70. A change of insulator was 0.69 eV off for electrons, against 0.64, and 0.87 for holes, against 0.92. Without silica, both were about twice as far off as predicting no change. Against internal photoemission, the conduction edges of insulators other than silica lay 0.5 eV too low on silicon, on average, and 0.5 eV too high on germanium. Barriers for holes were 0.7 eV too high on average, and Al₂O₃'s and HfO₂'s on silicon 0.9 to 2.3 eV too high. Nine of the alloy channels weren't compared, SiGe among them. The channel's gap, which the barrier for electrons subtracts, is unchecked, as are the density, the permittivity and the bonds.", "properties": {}}, "caveats": ["The potential feels no long-range field, and it sets where the ions near the interface end up, and so the interface's dipole. Melting eight pairs again in r²SCAN moved their mean barriers by up to 0.7 eV, and the standard errors leave that out.", "A stack has a gap if r²SCAN gives it over 0.3 eV at its one k-point. The others are averaged in, and the mean is unsound if they are the majority.", "By our own rule, a cell is partly crystallised if its cations' strongest Bragg peak is over half a perfect crystal's. Glassy ones have 0.15 to 0.4 of it, and some lie between.", "The hybrid's gaps of these glasses can miss those of real films by about 2 eV either way. Silica's is 9.9 eV against a measured 8.9 (Afanas'ev and Stesmans, 2000)."], "this_stack": {"electron_barrier_ev": 1.951, "hole_barrier_ev": 3.097, "r2scan_gap_at_one_k_point_ev": 1.028}, "mean_of_all_stacks": {"electron_barrier_ev": 2.068, "hole_barrier_ev": 2.974, "percent_with_a_gap": 70.0}, "partly_crystallised": false, "strongest_bragg_peak_of_the_cations": 0.21, "mean_atom_of_the_channel_faces": {"bonds_to_insulator_anions": 2.0, "bonds_to_insulator_cations": 0.062, "bonds_along_the_face": 0.125, "share_with_under_four_bonds": 0.0}, "largest_force_left_ev_angstrom": 0.131, "quench_ps": 13.8, "structure_from_learned_potential": {"lattice_angstrom": [[11.106, 0.0, 0.0], [0.0, 11.106, 0.0], [0.0, 0.0, 31.927]], "sites_fractional": [["Si", 0.9751, 0.9853, 0.4585], ["Ge", 0.2727, 0.312, 0.432], ["Si", 0.0285, 0.5271, 0.4342], ["Ge", 0.2489, 0.7541, 0.4428], ["Si", 0.5339, 0.0654, 0.4337], ["Ge", 0.7191, 0.1926, 0.4213], ["Si", 0.528, 0.4243, 0.4475], ["Ge", 0.7759, 0.7795, 0.4282], ["Si", 0.1186, 0.3884, 0.3881], ["Ge", 0.3775, 0.1449, 0.3911], ["Si", 0.1192, 0.8862, 0.398], ["Ge", 0.3661, 0.6005, 0.401], ["Si", 0.6275, 0.3584, 0.387], ["Ge", 0.8967, 0.1007, 0.3936], ["Si", 0.6156, 0.8925, 0.3943], ["Ge", 0.8853, 0.6259, 0.39], ["Si", 0.0021, 0.2464, 0.3494], ["Ge", 0.2475, 0.0034, 0.3514], ["Si", 0.0118, 0.7562, 0.3493], ["Ge", 0.2469, 0.5042, 0.3459], ["Si", 0.5011, 0.2504, 0.3441], ["Ge", 0.7488, 0.999, 0.3474], ["Si", 0.5024, 0.7417, 0.3539], ["Ge", 0.7482, 0.5003, 0.3486], ["Si", 0.1223, 0.125, 0.3044], ["Ge", 0.3778, 0.375, 0.3044], ["Si", 0.1223, 0.625, 0.3044], ["Ge", 0.3778, 0.875, 0.3044], ["Si", 0.6223, 0.125, 0.3044], ["Ge", 0.8778, 0.375, 0.3044], ["Si", 0.6223, 0.625, 0.3044], ["Ge", 0.8778, 0.875, 0.3044], ["Si", 0.0027, 0.0, 0.2609], ["Ge", 0.2472, 0.25, 0.2609], ["Si", 0.0027, 0.5, 0.2609], ["Ge", 0.2472, 0.75, 0.2609], ["Si", 0.5027, 0.0, 0.2609], ["Ge", 0.7472, 0.25, 0.2609], ["Si", 0.5027, 0.5, 0.2609], ["Ge", 0.7472, 0.75, 0.2609], ["Si", 0.1223, 0.375, 0.2174], ["Ge", 0.3778, 0.125, 0.2174], ["Si", 0.1223, 0.875, 0.2174], ["Ge", 0.3778, 0.625, 0.2174], ["Si", 0.6223, 0.375, 0.2174], ["Ge", 0.8778, 0.125, 0.2174], ["Si", 0.6223, 0.875, 0.2174], ["Ge", 0.8778, 0.625, 0.2174], ["Si", 0.0027, 0.25, 0.1739], ["Ge", 0.2472, 0.0, 0.1739], ["Si", 0.0027, 0.75, 0.1739], ["Ge", 0.2472, 0.5, 0.1739], ["Si", 0.5027, 0.25, 0.1739], ["Ge", 0.7472, 0.0, 0.1739], ["Si", 0.5027, 0.75, 0.1739], ["Ge", 0.7472, 0.5, 0.1739], ["Si", 0.1223, 0.125, 0.1304], ["Ge", 0.3778, 0.375, 0.1304], ["Si", 0.1223, 0.625, 0.1304], ["Ge", 0.3778, 0.875, 0.1304], ["Si", 0.6223, 0.125, 0.1304], ["Ge", 0.8778, 0.375, 0.1304], ["Si", 0.6223, 0.625, 0.1304], ["Ge", 0.8778, 0.875, 0.1304], ["Si", 0.0029, 0.0016, 0.085], ["Ge", 0.2491, 0.2496, 0.0846], ["Si", 0.0019, 0.5037, 0.0879], ["Ge", 0.2392, 0.7554, 0.0881], ["Si", 0.4972, 0.011, 0.0878], ["Ge", 0.7458, 0.2529, 0.0869], ["Si", 0.5034, 0.5009, 0.0868], ["Ge", 0.7466, 0.7525, 0.0856], ["Si", 0.1259, 0.3849, 0.0444], ["Ge", 0.3873, 0.1363, 0.0385], ["Si", 0.1228, 0.8768, 0.0403], ["Ge", 0.38, 0.6372, 0.0486], ["Si", 0.6283, 0.3845, 0.0422], ["Ge", 0.8834, 0.137, 0.0436], ["Si", 0.621, 0.8922, 0.0468], ["Ge", 0.88, 0.6254, 0.0433], ["Si", 0.985, 0.2866, 0.003], ["Ge", 0.2803, 0.9791, 0.9983], ["Si", 0.024, 0.7231, 0.0003], ["Ge", 0.2475, 0.5272, 0.0011], ["Si", 0.5342, 0.2509, 0.9955], ["Ge", 0.7327, 0.0307, 0.0024], ["Si", 0.486, 0.7781, 0.0085], ["Ge", 0.7676, 0.4913, 0.9948], ["N", 0.298, 0.2889, 0.8061], ["O", 0.4262, 0.361, 0.8751], ["O", 0.918, 0.2485, 0.7103], ["O", 0.1019, 0.0123, 0.4861], ["O", 0.9819, 0.4387, 0.47], ["O", 0.6832, 0.2959, 0.893], ["O", 0.4717, 0.2809, 0.621], ["O", 0.3719, 0.3856, 0.5455], ["O", 0.8304, 0.2027, 0.8252], ["O", 0.6105, 0.5296, 0.4648], ["O", 0.292, 0.1099, 0.6336], ["Al", 0.251, 0.3359, 0.8573], ["Al", 0.0262, 0.2357, 0.9117], ["N", 0.1031, 0.8321, 0.8199], ["O", 0.9116, 0.3365, 0.8941], ["Al", 0.535, 0.2465, 0.8994], ["Al", 0.0628, 0.4999, 0.6515], ["Al", 0.865, 0.519, 0.5643], ["Al", 0.4431, 0.3644, 0.8134], ["Al", 0.8224, 0.4578, 0.64], ["Al", 0.6731, 0.2853, 0.5126], ["O", 0.0458, 0.7931, 0.5323], ["Al", 0.6717, 0.4511, 0.7866], ["O", 0.7966, 0.9529, 0.961], ["O", 0.1128, 0.6366, 0.4571], ["Al", 0.3951, 0.2539, 0.5111], ["O", 0.9844, 0.1979, 0.6297], ["Al", 0.2601, 0.8801, 0.6857], ["O", 0.9115, 0.8591, 0.882], ["Al", 0.7899, 0.4446, 0.8937], ["Al", 0.3148, 0.6187, 0.663], ["O", 0.8556, 0.9606, 0.8006], ["O", 0.9314, 0.1117, 0.9021], ["Al", 0.5851, 0.961, 0.8911], ["O", 0.7688, 0.5736, 0.6054], ["O", 0.6045, 0.8039, 0.9084], ["Al", 0.7414, 0.2328, 0.7847], ["N", 0.459, 0.103, 0.8887], ["Al", 0.1606, 0.9116, 0.5295], ["O", 0.637, 0.7096, 0.8285], ["O", 0.8069, 0.0436, 0.5914], ["Al", 0.7327, 0.7764, 0.6796], ["N", 0.1075, 0.3775, 0.738], ["O", 0.134, 0.354, 0.6519], ["O", 0.2372, 0.0329, 0.9491], ["O", 0.2542, 0.8794, 0.7428], ["O", 0.4911, 0.3242, 0.9499], ["O", 0.8768, 0.7182, 0.8071], ["O", 0.6337, 0.6485, 0.5434], ["N", 0.5804, 0.3023, 0.7919], ["Al", 0.4033, 0.4247, 0.5972], ["O", 0.3944, 0.9926, 0.699], ["O", 0.6251, 0.1441, 0.9789], ["Al", 0.507, 0.7364, 0.8644], ["N", 0.7717, 0.421, 0.5272], ["Al", 0.4229, 0.1362, 0.6035], ["O", 0.4908, 0.7454, 0.5909], ["Al", 0.1097, 0.1678, 0.5258], ["Al", 0.2371, 0.2779, 0.753], ["N", 0.3807, 0.4555, 0.4359], ["O", 0.5052, 0.8967, 0.848], ["O", 0.7728, 0.8725, 0.5374], ["N", 0.6913, 0.1129, 0.7467], ["O", 0.7964, 0.3763, 0.7634], ["Al", 0.7881, 0.0393, 0.5354], ["O", 0.7173, 0.0446, 0.8875], ["O", 0.8819, 0.9973, 0.7086], ["N", 0.7228, 0.5246, 0.9417], ["O", 0.5133, 0.8801, 0.5231], ["O", 0.4712, 0.0747, 0.4797], ["O", 0.4207, 0.5533, 0.7016], ["Al", 0.0697, 0.2599, 0.6912], ["O", 0.4441, 0.0425, 0.7833], ["Al", 0.4865, 0.8522, 0.6344], ["Al", 0.9857, 0.8831, 0.6861], ["O", 0.4191, 0.5208, 0.8035], ["Al", 0.8355, 0.1823, 0.6163], ["Al", 0.4128, 0.0198, 0.838], ["O", 0.1613, 0.2828, 0.5645], ["O", 0.0624, 0.2407, 0.964], ["N", 0.745, 0.7957, 0.7389], ["N", 0.3337, 0.7089, 0.8615], ["O", 0.4754, 0.7755, 0.7613], ["N", 0.1244, 0.93, 0.6589], ["Al", 0.7157, 0.5681, 0.5036], ["Al", 0.805, 0.1961, 0.8769], ["N", 0.2373, 0.6346, 0.7686], ["O", 0.2712, 0.9797, 0.8625], ["N", 0.2394, 0.2722, 0.4882], ["Al", 0.6137, 0.6272, 0.6001], ["Al", 0.7859, 0.9585, 0.7535], ["N", 0.9749, 0.462, 0.6024], ["O", 0.6422, 0.8858, 0.6546], ["Al", 0.4069, 0.9175, 0.7487], ["Al", 0.152, 0.7875, 0.7693], ["O", 0.1321, 0.6304, 0.9854], ["Al", 0.6282, 0.7256, 0.7717], ["Al", 0.0586, 0.317, 0.6036], ["Al", 0.8057, 0.1373, 0.7039], ["O", 0.3095, 0.523, 0.9419], ["O", 0.969, 0.5676, 0.7506], ["N", 0.5193, 0.0044, 0.6019], ["Al", 0.2177, 0.395, 0.5303], ["O", 0.8723, 0.6131, 0.8851], ["Al", 0.285, 0.0915, 0.9028], ["Al", 0.945, 0.8603, 0.8256], ["Al", 0.522, 0.043, 0.5347], ["O", 0.5647, 0.6825, 0.9828], ["O", 0.2728, 0.8918, 0.5737], ["N", 0.6067, 0.5698, 0.7533], ["N", 0.2675, 0.7801, 0.5026], ["Al", 0.4485, 0.4646, 0.9203], ["O", 0.9502, 0.7568, 0.9591], ["O", 0.307, 0.5216, 0.6206], ["O", 0.1274, 0.7246, 0.9001], ["Al", 0.2849, 0.5922, 0.8217], ["Al", 0.897, 0.7114, 0.7514], ["Al", 0.6724, 0.0132, 0.6237], ["Al", 0.8935, 0.7845, 0.5152], ["O", 0.7623, 0.3229, 0.6112], ["Al", 0.5857, 0.545, 0.6965], ["Al", 0.6427, 0.7925, 0.5221], ["O", 0.7117, 0.7286, 0.4766], ["Al", 0.1868, 0.9946, 0.6112], ["O", 0.6683, 0.4242, 0.6737], ["O", 0.4002, 0.228, 0.725], ["O", 0.1589, 0.5341, 0.5347], ["N", 0.6572, 0.1367, 0.5342], ["O", 0.5496, 0.4814, 0.6022], ["O", 0.1839, 0.1659, 0.7137], ["O", 0.3905, 0.8636, 0.983], ["O", 0.871, 0.6307, 0.5235], ["Al", 0.2422, 0.6151, 0.9008], ["Al", 0.9667, 0.7253, 0.9066], ["O", 0.1588, 0.592, 0.6833], ["Al", 0.1284, 0.5437, 0.7373], ["O", 0.2161, 0.4939, 0.862], ["Al", 0.5259, 0.1724, 0.7565], ["Al", 0.2091, 0.8271, 0.8608], ["O", 0.1195, 0.0425, 0.5626], ["O", 0.9235, 0.4722, 0.6818], ["Al", 0.1392, 0.6693, 0.513], ["Al", 0.6276, 0.6591, 0.9345], ["O", 0.0227, 0.8005, 0.7354], ["Al", 0.3216, 0.1304, 0.6893], ["O", 0.9669, 0.2339, 0.5257], ["O", 0.9157, 0.839, 0.4607], ["O", 0.875, 0.0394, 0.4901], ["O", 0.1855, 0.2262, 0.8907], ["Al", 0.8486, 0.9797, 0.911], ["Al", 0.7815, 0.6409, 0.8405], ["Al", 0.891, 0.3394, 0.4965], ["O", 0.6292, 0.661, 0.6609], ["O", 0.8771, 0.3731, 0.9873], ["O", 0.3966, 0.1413, 0.5492], ["O", 0.7276, 0.1355, 0.656], ["Al", 0.6135, 0.3537, 0.6282], ["O", 0.5281, 0.3187, 0.4863], ["O", 0.7333, 0.4888, 0.8385], ["Al", 0.4189, 0.6129, 0.7541], ["N", 0.363, 0.776, 0.6628], ["Al", 0.3895, 0.8062, 0.5499], ["Al", 0.9308, 0.4081, 0.7348], ["O", 0.5202, 0.5915, 0.8993], ["O", 0.771, 0.2714, 0.4677], ["O", 0.8831, 0.7777, 0.6662]]}, "structure_after_r2scan": {"lattice_angstrom": [[11.106, 0.0, 0.0], [0.0, 11.106, 0.0], [0.0, 0.0, 31.927]], "sites_fractional": [["Si", 0.9733, 0.9773, 0.4591], ["Ge", 0.2729, 0.3046, 0.4314], ["Si", 0.0152, 0.5294, 0.429], ["Ge", 0.2475, 0.7418, 0.4419], ["Si", 0.5316, 0.0556, 0.4319], ["Ge", 0.7118, 0.1848, 0.4198], ["Si", 0.5284, 0.4116, 0.4476], ["Ge", 0.7707, 0.7717, 0.4272], ["Si", 0.1164, 0.3827, 0.389], ["Ge", 0.3753, 0.1403, 0.3905], ["Si", 0.1193, 0.8812, 0.3983], ["Ge", 0.3657, 0.5905, 0.4016], ["Si", 0.6278, 0.3537, 0.3862], ["Ge", 0.8946, 0.0973, 0.3959], ["Si", 0.6151, 0.8861, 0.3937], ["Ge", 0.8814, 0.6317, 0.385], ["Si", 0.9994, 0.2429, 0.35], ["Ge", 0.2452, 0.9997, 0.3507], ["Si", 0.0128, 0.759, 0.3471], ["Ge", 0.2442, 0.5001, 0.3462], ["Si", 0.4987, 0.2484, 0.3438], ["Ge", 0.7495, 0.9964, 0.3476], ["Si", 0.4995, 0.7386, 0.3533], ["Ge", 0.7458, 0.4979, 0.3473], ["Si", 0.1223, 0.125, 0.3044], ["Ge", 0.3778, 0.375, 0.3044], ["Si", 0.1223, 0.625, 0.3044], ["Ge", 0.3778, 0.875, 0.3044], ["Si", 0.6223, 0.125, 0.3044], ["Ge", 0.8778, 0.375, 0.3044], ["Si", 0.6223, 0.625, 0.3044], ["Ge", 0.8778, 0.875, 0.3044], ["Si", 0.0027, 0.0, 0.2609], ["Ge", 0.2472, 0.25, 0.2609], ["Si", 0.0027, 0.5, 0.2609], ["Ge", 0.2472, 0.75, 0.2609], ["Si", 0.5027, 0.0, 0.2609], ["Ge", 0.7472, 0.25, 0.2609], ["Si", 0.5027, 0.5, 0.2609], ["Ge", 0.7472, 0.75, 0.2609], ["Si", 0.1223, 0.375, 0.2174], ["Ge", 0.3778, 0.125, 0.2174], ["Si", 0.1223, 0.875, 0.2174], ["Ge", 0.3778, 0.625, 0.2174], ["Si", 0.6223, 0.375, 0.2174], ["Ge", 0.8778, 0.125, 0.2174], ["Si", 0.6223, 0.875, 0.2174], ["Ge", 0.8778, 0.625, 0.2174], ["Si", 0.0027, 0.25, 0.1739], ["Ge", 0.2472, 0.0, 0.1739], ["Si", 0.0027, 0.75, 0.1739], ["Ge", 0.2472, 0.5, 0.1739], ["Si", 0.5027, 0.25, 0.1739], ["Ge", 0.7472, 0.0, 0.1739], ["Si", 0.5027, 0.75, 0.1739], ["Ge", 0.7472, 0.5, 0.1739], ["Si", 0.1223, 0.125, 0.1304], ["Ge", 0.3778, 0.375, 0.1304], ["Si", 0.1223, 0.625, 0.1304], ["Ge", 0.3778, 0.875, 0.1304], ["Si", 0.6223, 0.125, 0.1304], ["Ge", 0.8778, 0.375, 0.1304], ["Si", 0.6223, 0.625, 0.1304], ["Ge", 0.8778, 0.875, 0.1304], ["Si", 0.0025, 1.0, 0.0852], ["Ge", 0.2491, 0.2485, 0.0852], ["Si", 0.0001, 0.5038, 0.0876], ["Ge", 0.2388, 0.7533, 0.0881], ["Si", 0.4971, 0.0093, 0.088], ["Ge", 0.7463, 0.2506, 0.087], ["Si", 0.503, 0.4988, 0.087], ["Ge", 0.7472, 0.7508, 0.0863], ["Si", 0.1219, 0.3786, 0.0448], ["Ge", 0.381, 0.1292, 0.0383], ["Si", 0.1186, 0.8707, 0.0401], ["Ge", 0.3775, 0.6314, 0.0484], ["Si", 0.6239, 0.3775, 0.0422], ["Ge", 0.8802, 0.1307, 0.043], ["Si", 0.6183, 0.8857, 0.0477], ["Ge", 0.8734, 0.6209, 0.0422], ["Si", 0.9818, 0.2804, 0.0029], ["Ge", 0.276, 0.9688, 0.999], ["Si", 0.0191, 0.7177, 0.0003], ["Ge", 0.2396, 0.5227, 0.0026], ["Si", 0.5297, 0.2392, 0.9968], ["Ge", 0.7282, 0.0208, 0.0031], ["Si", 0.4842, 0.7722, 0.0089], ["Ge", 0.7612, 0.4801, 0.9951], ["N", 0.2905, 0.2672, 0.8075], ["O", 0.4162, 0.3422, 0.8761], ["O", 0.9092, 0.2262, 0.7093], ["O", 0.1081, 0.0021, 0.4832], ["O", 0.9296, 0.4606, 0.4609], ["O", 0.6719, 0.2762, 0.8931], ["O", 0.4585, 0.2617, 0.6208], ["O", 0.361, 0.3749, 0.5457], ["O", 0.8189, 0.1813, 0.8254], ["O", 0.6131, 0.5156, 0.4641], ["O", 0.2794, 0.0921, 0.6333], ["Al", 0.2409, 0.3163, 0.8582], ["Al", 0.0152, 0.2176, 0.9119], ["N", 0.0918, 0.8113, 0.819], ["O", 0.8994, 0.3173, 0.894], ["Al", 0.5243, 0.2259, 0.9005], ["Al", 0.0517, 0.4734, 0.6519], ["Al", 0.8613, 0.5026, 0.5647], ["Al", 0.4339, 0.3446, 0.8146], ["Al", 0.8123, 0.4351, 0.6392], ["Al", 0.6728, 0.269, 0.513], ["O", 0.0377, 0.7829, 0.5285], ["Al", 0.6611, 0.4301, 0.7868], ["O", 0.7843, 0.9385, 0.9612], ["O", 0.1042, 0.6299, 0.4542], ["Al", 0.3928, 0.2466, 0.5119], ["O", 0.9653, 0.1697, 0.6185], ["Al", 0.2462, 0.8595, 0.6844], ["O", 0.9007, 0.8413, 0.8816], ["Al", 0.7761, 0.424, 0.8946], ["Al", 0.3011, 0.5966, 0.6634], ["O", 0.8467, 0.9392, 0.7994], ["O", 0.9205, 0.0931, 0.9029], ["Al", 0.5734, 0.942, 0.8906], ["O", 0.7587, 0.5514, 0.6052], ["O", 0.5946, 0.786, 0.9075], ["Al", 0.7301, 0.2106, 0.785], ["N", 0.4481, 0.0827, 0.8885], ["Al", 0.1556, 0.8983, 0.5275], ["O", 0.6248, 0.6882, 0.8283], ["O", 0.7864, 0.0158, 0.5932], ["Al", 0.7195, 0.7565, 0.6791], ["N", 0.0977, 0.3558, 0.7404], ["O", 0.1154, 0.3229, 0.653], ["O", 0.2283, 0.0163, 0.9494], ["O", 0.2424, 0.8574, 0.7417], ["O", 0.4823, 0.3069, 0.9508], ["O", 0.8648, 0.6975, 0.8075], ["O", 0.627, 0.6281, 0.5422], ["N", 0.5698, 0.2811, 0.7921], ["Al", 0.3894, 0.4061, 0.5979], ["O", 0.3818, 0.9718, 0.6982], ["O", 0.6216, 0.1347, 0.9795], ["Al", 0.4956, 0.7171, 0.8644], ["N", 0.7719, 0.4034, 0.5273], ["Al", 0.4105, 0.1162, 0.6027], ["O", 0.4799, 0.7251, 0.5899], ["Al", 0.1131, 0.1537, 0.5198], ["Al", 0.2307, 0.2559, 0.755], ["N", 0.3821, 0.4446, 0.435], ["O", 0.4933, 0.8771, 0.8476], ["O", 0.7609, 0.8536, 0.5364], ["N", 0.6798, 0.0916, 0.7467], ["O", 0.7848, 0.3539, 0.7633], ["Al", 0.7792, 0.0154, 0.5372], ["O", 0.706, 0.0251, 0.887], ["O", 0.8695, 0.9769, 0.7083], ["N", 0.708, 0.5052, 0.9419], ["O", 0.5047, 0.8624, 0.5226], ["O", 0.4715, 0.0555, 0.478], ["O", 0.4093, 0.5325, 0.7016], ["Al", 0.0641, 0.2419, 0.6968], ["O", 0.4333, 0.0203, 0.7826], ["Al", 0.4714, 0.8305, 0.6337], ["Al", 0.9726, 0.8641, 0.6848], ["O", 0.4071, 0.4999, 0.8036], ["Al", 0.8144, 0.1599, 0.6147], ["Al", 0.4012, 0.0001, 0.8375], ["O", 0.1508, 0.2663, 0.563], ["O", 0.0556, 0.2303, 0.9636], ["N", 0.7342, 0.7739, 0.7386], ["N", 0.3222, 0.6896, 0.8613], ["O", 0.4639, 0.7541, 0.7607], ["N", 0.1115, 0.9126, 0.6577], ["Al", 0.7184, 0.5515, 0.503], ["Al", 0.7949, 0.1778, 0.8773], ["N", 0.2265, 0.614, 0.7685], ["O", 0.2597, 0.9597, 0.8622], ["N", 0.2432, 0.2593, 0.4868], ["Al", 0.6047, 0.6068, 0.5988], ["Al", 0.7743, 0.9374, 0.753], ["N", 0.9662, 0.44, 0.603], ["O", 0.6236, 0.8658, 0.6567], ["Al", 0.3949, 0.8954, 0.7476], ["Al", 0.1399, 0.767, 0.7684], ["O", 0.1282, 0.6261, 0.9848], ["Al", 0.6165, 0.7041, 0.7716], ["Al", 0.0477, 0.2926, 0.6027], ["Al", 0.7942, 0.1171, 0.7037], ["O", 0.3011, 0.5075, 0.9428], ["O", 0.9568, 0.5466, 0.7509], ["N", 0.5049, 0.9833, 0.6018], ["Al", 0.2061, 0.3789, 0.5289], ["O", 0.8601, 0.5962, 0.8859], ["Al", 0.275, 0.0715, 0.9026], ["Al", 0.934, 0.84, 0.8256], ["Al", 0.5161, 0.0268, 0.533], ["O", 0.5619, 0.6759, 0.9831], ["O", 0.2622, 0.8749, 0.573], ["N", 0.5954, 0.5484, 0.7532], ["N", 0.2611, 0.7641, 0.5016], ["Al", 0.4398, 0.4464, 0.9213], ["O", 0.944, 0.7472, 0.9588], ["O", 0.2884, 0.497, 0.6218], ["O", 0.1161, 0.7048, 0.8995], ["Al", 0.2732, 0.5724, 0.8219], ["Al", 0.8854, 0.6909, 0.7518], ["Al", 0.6544, 0.9916, 0.6254], ["Al", 0.8835, 0.7717, 0.5133], ["O", 0.7458, 0.3028, 0.6112], ["Al", 0.5744, 0.5251, 0.6961], ["Al", 0.6329, 0.772, 0.5209], ["O", 0.713, 0.7137, 0.476], ["Al", 0.1721, 0.9797, 0.6095], ["O", 0.6558, 0.4034, 0.6743], ["O", 0.3909, 0.2077, 0.7251], ["O", 0.1424, 0.5168, 0.5299], ["N", 0.654, 0.119, 0.5336], ["O", 0.535, 0.4642, 0.6035], ["O", 0.1763, 0.1436, 0.7164], ["O", 0.3892, 0.857, 0.9829], ["O", 0.8662, 0.6183, 0.5254], ["Al", 0.2323, 0.5966, 0.9011], ["Al", 0.9557, 0.7081, 0.9068], ["O", 0.1459, 0.5659, 0.6841], ["Al", 0.1167, 0.5221, 0.7384], ["O", 0.2061, 0.4742, 0.8626], ["Al", 0.5153, 0.1514, 0.7568], ["Al", 0.1971, 0.8071, 0.8603], ["O", 0.1157, 0.0306, 0.5594], ["O", 0.9106, 0.45, 0.6821], ["Al", 0.1284, 0.6563, 0.5105], ["Al", 0.6172, 0.6427, 0.9347], ["O", 0.0104, 0.7789, 0.7341], ["Al", 0.3106, 0.1103, 0.6892], ["O", 0.9935, 0.2407, 0.5041], ["O", 0.9057, 0.8332, 0.4588], ["O", 0.8881, 0.0211, 0.4983], ["O", 0.1739, 0.2053, 0.8903], ["Al", 0.837, 0.9609, 0.9111], ["Al", 0.7697, 0.621, 0.8413], ["Al", 0.885, 0.3374, 0.4896], ["O", 0.6185, 0.6402, 0.6606], ["O", 0.8765, 0.3684, 0.9864], ["O", 0.3942, 0.1282, 0.548], ["O", 0.7123, 0.1158, 0.6567], ["Al", 0.5989, 0.3357, 0.6289], ["O", 0.5263, 0.3065, 0.4868], ["O", 0.7222, 0.4687, 0.8388], ["Al", 0.4078, 0.591, 0.7542], ["N", 0.3476, 0.7539, 0.6618], ["Al", 0.3794, 0.7903, 0.5489], ["Al", 0.918, 0.3887, 0.7352], ["O", 0.5085, 0.5746, 0.8998], ["O", 0.7624, 0.2573, 0.4671], ["O", 0.868, 0.7623, 0.6642]]}, "definitions": "The barrier for holes is the channel's valence edge less the insulator's, and that for electrons is the insulator's conduction edge less the channel's. By our own rule, the glass's valence edge passes over one filled level for every 20 anions, which in oxides usually puts it 0.2 to 0.7 eV under the highest, and with nitrogen can put it further. Its conduction edge passes over up to as many empty levels that are spread over fewer than ten atoms.", "run_times": ["r²SCAN and HSE06 on the channel's crystal in our DFT code (8 atoms): 40 s on 16 vCPUs (AMD EPYC).", "melt, quench and vibrations of the glass with PET-MAD, 6 runs (130 atoms): 1,934 to 3,005 s each on 4 vCPUs (AMD EPYC).", "r²SCAN relaxation of the glass in our DFT code, 6 runs (130 atoms): 76 to 394 s each on 16 vCPUs (AMD EPYC, Intel Xeon).", "levels of the glass in our DFT code, once with HSE06 and twice with dielectric-dependent PBE0, 6 runs (130 atoms): 138 to 437 s each on 16 vCPUs (AMD EPYC, Intel Xeon).", "melt and quench of the insulator on the channel with PET-MAD, 10 runs (254 atoms): 890 to 4,679 s each on 16 vCPUs (AMD EPYC, Intel Xeon).", "r²SCAN relaxation of the stack in our DFT code, 10 runs (254 atoms): 188 to 488 s each on 16 vCPUs (Intel Xeon)."]}